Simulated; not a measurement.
{"formula": "BaNb2O3(PO4)2", "space_group": "R-3c", "property": "phonon spectrum", "method": {"name": "harmonic phonons by finite displacements in r²SCAN", "program": "The DFT code for the forces and phonopy 4.13 for the interpolation, with our own scripts for the force constants and sums", "known_error": "In our tests of r²SCAN on insulators without moments, the highest optical frequency at Γ, without any longitudinal shift, was typically 1.3% from the measured one (91 crystals) and the entropy at 298 K 1.2% (62), with nine in ten within about 6 and 4%, but one soft polar mode was 30% too low."}, "notes": ["The force constants are from frozen waves at 4 distinct wavevectors, on a superlattice that is at least 10 Å across. One 10.5 Å across wasn't run, since it might have passed our limits on one calculation's memory, time or number of runs.", "The LO–TO splitting is from Born charges and ε∞ found by perturbation theory with r²SCAN.", "The sums over the modes are given whether or not the crystal survives to each temperature, and leave out anharmonicity and thermal expansion.", "An instability between the calculated wavevectors could be missed, as could a weak one to a uniform strain.", "The Debye temperature is that of a Debye spectrum with the same mean frequency, and can lie far from the usual one, which rests on the sound waves.", "The dispersion's lines are in the reciprocal axes of the conventional cell, and run from Γ up to the wave that doubles the primitive cell. A point with * is interpolated, which is least sure for the lowest branches, and can make a real mode imaginary. At ζ = 0 the longitudinal modes have their shift for that direction. Only the lowest and the highest modes are listed, and … stands for the rest.", "Wavevectors q are in the reciprocal axes of the conventional cell.", "The remaining notes are on the crystal's structure and ground state.", "In a wide-gap oxide of Ti, V, Nb, Ta, Mo or W, the gap in r²SCAN is typically 0 to 15% below the measured edge of absorption, by our tests."], "values": {"has_imaginary_modes": false, "highest_frequency_cm-1": 1191, "optical_frequencies_at_gamma_cm-1": [45, 45, 49, 49, 64, 64, 64, 80, 80, 98, 98, 104, 105, 134, 134, 142, 142, 156, 158, 158, 175, 180, 180, 186, 186, 186, 189, 197, 197, 205, 205, 214, 214, 227, 227, 266, 266, 273, 273, 317, 318, 319, 342, 365, 388, 388, 392, 392, 405, 405, 407, 408, 408, 446, 446, 464, 464, 464, 464, 523, 549, 555, 556, 564, 564, 564, 564, 597, 597, 598, 598, 599, 599, 600, 600, 911, 946, 946, 946, 946, 947, 947, 947, 947, 990, 1026, 1026, 1031, 1031, 1131, 1189, 1189, 1191], "frequencies_at_zone_boundary_cm-1": {"q = (0, 0, 3/2)": [27, 27, 27, 27, 40, 40, 61, 61, 61, 61, 87, 87, 87, 87, 125, 125, 140, 140, 140, 140, 166, 166, 166, 166, 169, 169, 190, 190, 195, 195, 195, 195, 205, 205, 220, 220, 220, 220, 270, 270, 270, 270, 319, 319, 342, 342, 390, 390, 390, 390, 407, 407, 407, 407, 407, 407, 446, 446, 464, 464, 464, 464, 549, 549, 555, 555, 564, 564, 564, 564, 597, 597, 597, 597, 600, 600, 600, 600, 946, 946, 946, 946, 947, 947, 947, 947, 990, 990, 1026, 1026, 1031, 1031, 1189, 1189, 1191, 1191], "q = (0, 1/2, 1)": [54, 57, 68, 71, 74, 75, 81, 87, 99, 106, 106, 107, 115, 117, 122, 125, 135, 144, 156, 161, 165, 165, 171, 172, 185, 187, 204, 204, 204, 207, 208, 214, 217, 230, 236, 245, 248, 248, 263, 264, 302, 303, 304, 307, 313, 315, 325, 328, 383, 383, 386, 388, 399, 403, 414, 424, 453, 458, 459, 462, 466, 466, 509, 510, 544, 544, 562, 563, 603, 604, 604, 605, 610, 618, 619, 626, 729, 729, 799, 801, 949, 950, 951, 951, 997, 997, 999, 1000, 1082, 1091, 1096, 1106, 1120, 1122, 1133, 1134], "q = (1/2, 0, 1/2)": [55, 55, 71, 71, 76, 76, 80, 80, 104, 104, 106, 106, 116, 116, 123, 123, 141, 141, 151, 151, 168, 168, 178, 178, 181, 181, 202, 202, 208, 208, 209, 209, 225, 225, 240, 240, 249, 249, 264, 264, 302, 302, 306, 306, 313, 313, 327, 327, 383, 383, 388, 388, 400, 400, 420, 420, 455, 455, 461, 461, 466, 466, 509, 509, 544, 544, 562, 562, 604, 604, 605, 605, 613, 613, 624, 624, 729, 729, 800, 800, 950, 950, 951, 951, 997, 997, 999, 999, 1085, 1085, 1102, 1102, 1121, 1121, 1134, 1134]}, "dispersion_cm-1": {"(ζ, 0, 0)": {"ζ = 0": [0, 0, 0, 45, 45, 49, 50, 64, 64, 64, 80, 84, 98, 98, 104, 105, 134, 135, 142, 142, 156, "…", 1087, 1131, 1189, 1189, 1191], "ζ = 3/4*": [48, 53, 53, 53, 68, 70, 71, 78, 86, 95, 101, 108, 111, 114, 118, "…", 1087, 1139, 1145, 1161, 1161], "ζ = 3/2": [54, 57, 67, 71, 73, 75, 81, 87, 99, 106, 106, 107, 115, 117, 122, "…", 1106, 1120, 1122, 1133, 1134]}, "(ζ, ζ, 0)": {"ζ = 0": [0, 0, 0, 45, 45, 49, 50, 64, 64, 64, 80, 84, 98, 98, 104, 105, 134, 135, 142, 142, 156, "…", 1087, 1131, 1189, 1189, 1191], "ζ = 1/3*": [70, 71, 72, 73, 82, 82, 98, 98, 118, 118, 122, 123, 129, 129, 130, 132, "…", 999, 999, 1093, 1093, 1096, 1096, 1119, 1119, 1120, 1120], "ζ = 1/2": [54, 57, 68, 71, 74, 75, 81, 87, 99, 106, 106, 107, 115, 117, 122, "…", 1106, 1120, 1122, 1133, 1134]}, "(0, 0, ζ)": {"ζ = 0": [0, 0, 0, 45, 45, 49, 49, 64, 64, 64, 80, 80, 98, 98, 105, 134, 134, 142, 142, 145, 156, 158, 158, 175, 180, 180, 186, 186, "…", 1031, 1031, 1189, 1189, 1191, 1191], "ζ = 3/4*": [14, 14, 20, 38, 38, 55, 55, 56, 63, 63, 81, 81, 94, 94, 112, 136, 136, 137, 142, 142, 160, 160, 162, 174, 174, 174, "…", 1027, 1031, 1031, 1189, 1189, 1191, 1191], "ζ = 3/2": [27, 27, 27, 27, 40, 40, 61, 61, 61, 61, 87, 87, 87, 87, 125, 125, 140, 140, 140, 140, 166, 166, 166, 166, 169, 169, 190, 190, 195, 195, 195, 195, 205, 205, 220, 220, 220, 220, 270, 270, 270, 270, 319, 319, 342, 342, "…", 990, 990, 1026, 1026, 1031, 1031, 1189, 1189, 1191, 1191]}}, "density_of_states": {"bin_width_cm-1": 100, "percent_of_modes": [10, 19, 14, 11, 11, 7, 7, 3, 1, 7, 5, 5]}, "mean_frequency_cm-1": 443, "mean_frequency_by_element_cm-1": {"Ba": 78, "Nb": 248, "P": 641, "O": 476}, "debye_temperature_of_the_mean_frequency_K": 850, "widest_gap_cm-1": 14, "branch_groups": [{"branches": 56, "range_cm-1": [0, 424], "kinetic_energy_percent": {"O": 66, "Nb": 17, "Ba": 11}}, {"branches": 6, "range_cm-1": [438, 482], "kinetic_energy_percent": {"O": 68, "Nb": 27}}, {"branches": 30, "range_cm-1": [496, 1106], "kinetic_energy_percent": {"O": 76, "P": 21}}, {"branches": 4, "range_cm-1": [1118, 1191], "kinetic_energy_percent": {"O": 60, "P": 40}}], "zero_point_energy_meV_per_atom": 82.4, "vibrational_free_energy_meV_per_atom": {"50 K": 82, "100 K": 80, "200 K": 71, "298 K": 55, "600 K": -28, "1000 K": -190}, "vibrational_entropy_J_per_K_mol_atoms": {"50 K": 1.6, "100 K": 5.4, "200 K": 12.7, "298 K": 18.9, "600 K": 32.8, "1000 K": 44.5}, "isochoric_heat_capacity_J_per_K_mol_atoms": {"50 K": 3.3, "100 K": 7.8, "200 K": 13.7, "298 K": 17.2, "600 K": 22.0, "1000 K": 23.7}, "isochoric_specific_heat_at_298_K_J_per_g_K": 0.491, "mean_on_site_force_constant_N_per_m": {"Ba": 63, "Nb": 496, "P": 985, "O": 306}, "rms_displacement_along_one_axis_at_298_K_Å": {"Ba": 0.107, "Nb": 0.073, "P": 0.072, "O": 0.1}, "rms_displacement_along_one_axis_at_0_K_Å": {"Ba": 0.042, "Nb": 0.034, "P": 0.04, "O": 0.061}, "rms_displacement_by_axis_at_298_K_Å": {"Ba": {"c": 0.093, "perpendicular to c": 0.114}, "Nb": {"c": 0.077, "perpendicular to c": 0.071}, "P": {"c": 0.079, "perpendicular to c": 0.068}, "O": {"c": 0.107, "perpendicular to c": 0.097}}}, "structure": {"cell": {"a": 5.089, "c": 59.069}, "sites": [["Ba", "6b", 0, 0, 0], ["Nb", "12c", 0, 0, 0.0656], ["P", "12c", 0, 0, 0.2009], ["O", "12c", 0, 0, 0.1754], ["O", "18e", 0.3856, 0, 0.25], ["O", "36f", 0.0138, 0.4339, 0.3765]], "relaxed_in": "r²SCAN", "starting_structure": "a calculated one from the Materials Cloud three-dimensional crystals database, as copied in the data set Massive Atomic Diversity"}, "ground_state": {"method": "r²SCAN", "program": "dft", "energy_above_hull_meV_per_atom": 0, "magnetic_order": "none"}, "notes_on_the_results": {"notes": ["The optical frequencies at Γ are without the shift of the longitudinal modes, which takes none above the highest.", "The zone's boundary is listed only where a wave doubles the cell. The softest mode there has 34% of its kinetic energy on Nb, 30% on O, 26% on Ba and 11% on P, and moves the atoms mostly perpendicular to c."]}, "run_times": {"this_property": ["r²SCAN single point, 78 runs: from 24 s (32 atoms, 128 k-points) to 4.9 min (64 atoms, 64 k-points) on 16 vCPUs, summing to 96 min.", "r²SCAN DFPT permittivity and Born charges with their ground state (32 atoms, 25 k-points, further k-points of its own for the field's response): 33 s on 16 vCPUs (AMD EPYC).", "phonopy, phonon spectrum and thermal properties from given force constants (32 atoms): 23 s on 4 vCPUs (Intel Xeon).", "phonopy, phonon density of states from given force constants (32 atoms): 8 s on 4 vCPUs (Intel Xeon).", "phonopy, phonon dispersion from given force constants (32 atoms): 2 s on 4 vCPUs (Intel Xeon).", "Together these used 26 vCPU-hours."]}}